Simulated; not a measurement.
{"series": "the passivants of one As vacancy (at As89, a vacancy of As) in a stack of Al₂O₃ on cation-terminated In₀.₅Ga₀.₅As(001), by the passivant", "what_changes": "the passivant", "about": "These values are gathered from the members' own records, and the series may have further members that aren't given here. A pair of members is compared in the methods that have both. The methods disagree on it if two put it in opposite orders, each by more than any stated margin, and it's otherwise too close to tell if one is within that margin. Signs are counted likewise. A percentage is null where the mean size is within the margin. Agreement between methods doesn't show that they're right.", "quantities": [{"quantity": "the binding energy against the free atoms or radicals, in eV, with the Fermi level at mid-gap in In₀.₅Ga₀.₅As", "methods_and_checks": ["Plane-wave PAW DFT, with waves that fade out about a cutoff of 510 eV and end at 561, the one k-point (¼, ¼, ¼) and 0.01 eV of Gaussian smearing. The meta-GGA r²SCAN and the screened hybrid HSE06 each relaxed all the atoms, at a fixed lattice. The learned potential PET-MAD proposed the forms. Each defect is in its lowest held charge, and a group such as OH is whole unless a note says otherwise. A layer's band edges are calculated apart, in the same functional on a k-mesh, and lined up by the potential at its inner atoms. They are the bulk material's, and lack a thin layer's confinement, though a monolayer's are those of the lone sheet. A crystal's have r²SCAN's shift from spin–orbit coupling, which nothing else has, and a glass's lie in the tails of its bands. Against 10 measured activation energies of H₂'s reaction with dangling bonds and of the H's loss, with zero-point terms, HSE06 was 0.35 eV off on average (16% of their size). That missed our marks, but beat predicting no change between like cases. The others' mean misses were: HISS 0.36 eV (17%), r²SCAN 0.39 eV (18%). At the Si and Ge of a channel, its barriers counted from H₂ in the gas were on average 0.33 eV too low (21%), and its energies to free an H atom 0.48 eV too high (18%). Some of the measured barriers count from H₂ dissolved in the oxide, which could move that first error by 0.1 eV (6%) either way. Those are all in Si, SiGe, SiC or SiO₂, and no other material's, passivant's or step's energy was checked. r²SCAN's anharmonic X–H stretches were on average 2.6% from 12 measured ones, some of them on free surfaces. That failed our check, as it did no better between like cases than predicting no change. Against 10 measured levels of dangling bonds at Si and SiC under SiO₂, HSE06 was 0.58 eV off on average (28% of the gap). That failed our check, as it did no better between like cases than predicting no change. On Si its +1/0 levels were on average 0.31 eV too low (28%), and its 0/−1 levels 0.13 eV too high (12%). On SiC those of a C adatom over a second-layer C, which may not be the measured centre, were 2.01 eV too high (62%). Against 46 measured levels of main-group defects in bulk crystals, placed in the middle of such stacks' channels, HSE06 gave a value for 43, and was 0.13 eV off on average (7% of the gap). That missed our marks, but beat predicting no change between like cases. Against 24 measured levels of transition metals placed likewise, HSE06 was 0.18 eV off on average (13% of the gap). That passed our check. Against 9 measured levels in insulators, which are less surely assigned, HSE06 gave a value for 7, and was 0.54 eV off on average (8% of the insulator's calculated gap), mostly too low. That missed our marks, but beat predicting no change between like cases. Against 36 measured valence offsets at insulators, HSE06 was 0.73 eV off on average (36% of their size), mostly too low. That missed our marks, but beat predicting no change between like cases. HSE06's isotropic hyperfine couplings were a median of 22% from 9 measured ones. That missed our marks, but beat predicting no change between like cases. For Al₂O₃ on cation-terminated In₀.₅Ga₀.₅As(001), the HSE06 barrier for holes from In₀.₅Ga₀.₅As into amorphous Al₂O₃, as a mean over its interfaces, is 0.50 eV (19%) under one laboratory's measurement. For Al₂O₃ on cation-terminated In₀.₅Ga₀.₅As(001), the HSE06 barrier for electrons from the valence edge of In₀.₅Ga₀.₅As into amorphous Al₂O₃, as a mean over its interfaces, is 0.08 eV (2%) under the median of 2 laboratories' measurements. On Al₂O₃ on cation-terminated In₀.₅Ga₀.₅As(001): The disorder of so small a cell leaves a built-in field of about 0.5 V/nm in the film, in HSE06, which shifts its levels with depth."], "members": [{"member": "2 F", "note": "At mid-gap HSE06 has the charge +1 when bare, and +1 with the passivant. Bare: In HSE06 these atoms have left their sites in the clean stack, by up to 1.9 Å: in charge +1, 0, −1, −2 and −3, In99. The energies and levels of such a charge include that rearrangement. With the passivant: In charge 0 the atoms ended in different forms in HSE06 and r²SCAN, so part of their difference is one of structure.", "HSE06": 9.09, "HISS": 9.43, "r²SCAN": 9.63}, {"member": "2 H", "note": "At mid-gap HSE06 has the charge +1 when bare, and +1 with the passivant. In HSE06's charge +5 the passivant has left the vacancy's neighbours, and bonds only to O111 and O137. That charge's energies and levels are those of the open vacancy with the passivant beside it. In HSE06's charge +4 the passivant has left the vacancy's neighbours, and bonds only to O111 and O105. That charge's energies and levels are those of the open vacancy with the passivant beside it. In HSE06's charge +3 the passivant has left the vacancy's neighbours, and bonds only to O111 and O105. That charge's energies and levels are those of the open vacancy with the passivant beside it. In HSE06's charge +2 the passivant has left the vacancy's neighbours, and bonds only to O111 and O105. That charge's energies and levels are those of the open vacancy with the passivant beside it. Bare: In HSE06 these atoms have left their sites in the clean stack, by up to 1.9 Å: in charge +1, 0, −1, −2 and −3, In99. The energies and levels of such a charge include that rearrangement. With the passivant: In HSE06 these atoms have left their sites in the clean stack, by up to 1.8 Å: in charge +5, +4, +3, +2, +1, 0 and −1, In99. The energies and levels of such a charge include that rearrangement. With the passivant: In charge +5 the atoms ended in different forms in HSE06 and r²SCAN, so part of their difference is one of structure.", "HSE06": 4.5, "HISS": 4.52, "r²SCAN": 4.61}, {"member": "Cl", "note": "At mid-gap HSE06 has the charge +1 when bare, and +2 with the passivant. Bare: In HSE06 these atoms have left their sites in the clean stack, by up to 1.9 Å: in charge +1, 0, −1, −2 and −3, In99. The energies and levels of such a charge include that rearrangement.", "HSE06": 3.38, "HISS": 3.45, "r²SCAN": 3.53}, {"member": "F", "note": "At mid-gap HSE06 has the charge +1 when bare, and 0 with the passivant. Bare: In HSE06 these atoms have left their sites in the clean stack, by up to 1.9 Å: in charge +1, 0, −1, −2 and −3, In99. The energies and levels of such a charge include that rearrangement.", "HSE06": 4.34, "HISS": 4.4, "r²SCAN": 4.65}, {"member": "H", "note": "At mid-gap HSE06 has the charge +1 when bare, and +2 with the passivant. In HSE06's charge +4 the passivant has left the vacancy's neighbours, and bonds only to O111. That charge's energies and levels are those of the open vacancy with the passivant beside it. In HSE06's charge +2 the passivant has left the vacancy's neighbours, and bonds only to O105. That charge's energies and levels are those of the open vacancy with the passivant beside it. In HSE06's charge +1 the passivant has left the vacancy's neighbours, and bonds only to O105. That charge's energies and levels are those of the open vacancy with the passivant beside it. In HSE06's charge −1 the passivant has left the vacancy's neighbours, and bonds only to O105. The stack's own In99 lies within 1.2 Å of the vacant site, so that charge's energies and levels aren't those of an open vacancy. In HSE06's charge −2 the passivant has left the vacancy's neighbours, and bonds only to O105. The stack's own In99 lies within 1.2 Å of the vacant site, so that charge's energies and levels aren't those of an open vacancy. Bare: In HSE06 these atoms have left their sites in the clean stack, by up to 1.9 Å: in charge +1, 0, −1, −2 and −3, In99. The energies and levels of such a charge include that rearrangement. With the passivant: In HSE06 these atoms have left their sites in the clean stack, by up to 2.6 Å: in charge +4, +2, +1, 0, −1 and −2, In99. The energies and levels of such a charge include that rearrangement.", "HSE06": 2.21, "HISS": 2.22, "r²SCAN": 2.32}, {"member": "N", "note": "At mid-gap HSE06 has the charge +1 when bare, and 0 with the passivant. Bare: In HSE06 these atoms have left their sites in the clean stack, by up to 1.9 Å: in charge +1, 0, −1, −2 and −3, In99. The energies and levels of such a charge include that rearrangement.", "HSE06": 4.99, "HISS": 4.91, "r²SCAN": 5.15}, {"member": "NH", "note": "At mid-gap HSE06 has the charge +1 when bare, and +1 with the passivant. Bare: In HSE06 these atoms have left their sites in the clean stack, by up to 1.9 Å: in charge +1, 0, −1, −2 and −3, In99. The energies and levels of such a charge include that rearrangement.", "HSE06": 4.77, "HISS": 4.78, "r²SCAN": 4.92}, {"member": "O", "note": "At mid-gap HSE06 has the charge +1 when bare, and +1 with the passivant. Bare: In HSE06 these atoms have left their sites in the clean stack, by up to 1.9 Å: in charge +1, 0, −1, −2 and −3, In99. The energies and levels of such a charge include that rearrangement. With the passivant: In HSE06 these atoms have left their sites in the clean stack, by up to 1.8 Å: in charge +1 and −1, In99. The energies and levels of such a charge include that rearrangement.", "HSE06": 5.73, "HISS": 5.75, "r²SCAN": 6.08}, {"member": "S", "note": "At mid-gap HSE06 has the charge +1 when bare, and +1 with the passivant. Bare: In HSE06 these atoms have left their sites in the clean stack, by up to 1.9 Å: in charge +1, 0, −1, −2 and −3, In99. The energies and levels of such a charge include that rearrangement.", "HSE06": 5.16, "HISS": 5.34, "r²SCAN": 5.31}], "agreement": {"margin": 0.05, "all methods": {"on_each_member's_sign": {"agree": 9, "disagree": 0}, "on_each_pair's_order": {"agree": 35, "disagree": 0, "too_close_to_tell": 1}}, "HISS against HSE06": {"on_each_member's_sign": {"agree": 9, "disagree": 0}, "on_each_pair's_order": {"agree": 36, "disagree": 0}, "mean_difference": 0.07, "mean_absolute_difference_as_percent_of_the_mean_size": 1.8, "mean_absolute_difference_in_changes_between_members_as_percent_of_their_mean_size": 6.4}, "r²SCAN against HSE06": {"on_each_member's_sign": {"agree": 9, "disagree": 0}, "on_each_pair's_order": {"agree": 35, "disagree": 0, "too_close_to_tell": 1}, "mean_difference": 0.226, "mean_absolute_difference_as_percent_of_the_mean_size": 4.6, "mean_absolute_difference_in_changes_between_members_as_percent_of_their_mean_size": 7.5}}}, {"quantity": "the energy that passivation takes up, in eV, with atoms exchanged with their elements and the Fermi level at mid-gap in In₀.₅Ga₀.₅As", "methods_and_checks": ["Plane-wave PAW DFT, with waves that fade out about a cutoff of 510 eV and end at 561, the one k-point (¼, ¼, ¼) and 0.01 eV of Gaussian smearing. The meta-GGA r²SCAN and the screened hybrid HSE06 each relaxed all the atoms, at a fixed lattice. The learned potential PET-MAD proposed the forms. Each defect is in its lowest held charge, and a group such as OH is whole unless a note says otherwise. A layer's band edges are calculated apart, in the same functional on a k-mesh, and lined up by the potential at its inner atoms. They are the bulk material's, and lack a thin layer's confinement, though a monolayer's are those of the lone sheet. A crystal's have r²SCAN's shift from spin–orbit coupling, which nothing else has, and a glass's lie in the tails of its bands. Against 10 measured activation energies of H₂'s reaction with dangling bonds and of the H's loss, with zero-point terms, HSE06 was 0.35 eV off on average (16% of their size). That missed our marks, but beat predicting no change between like cases. The others' mean misses were: HISS 0.36 eV (17%), r²SCAN 0.39 eV (18%). At the Si and Ge of a channel, its barriers counted from H₂ in the gas were on average 0.33 eV too low (21%), and its energies to free an H atom 0.48 eV too high (18%). Some of the measured barriers count from H₂ dissolved in the oxide, which could move that first error by 0.1 eV (6%) either way. Those are all in Si, SiGe, SiC or SiO₂, and no other material's, passivant's or step's energy was checked. r²SCAN's anharmonic X–H stretches were on average 2.6% from 12 measured ones, some of them on free surfaces. That failed our check, as it did no better between like cases than predicting no change. Against 10 measured levels of dangling bonds at Si and SiC under SiO₂, HSE06 was 0.58 eV off on average (28% of the gap). That failed our check, as it did no better between like cases than predicting no change. On Si its +1/0 levels were on average 0.31 eV too low (28%), and its 0/−1 levels 0.13 eV too high (12%). On SiC those of a C adatom over a second-layer C, which may not be the measured centre, were 2.01 eV too high (62%). Against 46 measured levels of main-group defects in bulk crystals, placed in the middle of such stacks' channels, HSE06 gave a value for 43, and was 0.13 eV off on average (7% of the gap). That missed our marks, but beat predicting no change between like cases. Against 24 measured levels of transition metals placed likewise, HSE06 was 0.18 eV off on average (13% of the gap). That passed our check. Against 9 measured levels in insulators, which are less surely assigned, HSE06 gave a value for 7, and was 0.54 eV off on average (8% of the insulator's calculated gap), mostly too low. That missed our marks, but beat predicting no change between like cases. Against 36 measured valence offsets at insulators, HSE06 was 0.73 eV off on average (36% of their size), mostly too low. That missed our marks, but beat predicting no change between like cases. HSE06's isotropic hyperfine couplings were a median of 22% from 9 measured ones. That missed our marks, but beat predicting no change between like cases. For Al₂O₃ on cation-terminated In₀.₅Ga₀.₅As(001), the HSE06 barrier for holes from In₀.₅Ga₀.₅As into amorphous Al₂O₃, as a mean over its interfaces, is 0.50 eV (19%) under one laboratory's measurement. For Al₂O₃ on cation-terminated In₀.₅Ga₀.₅As(001), the HSE06 barrier for electrons from the valence edge of In₀.₅Ga₀.₅As into amorphous Al₂O₃, as a mean over its interfaces, is 0.08 eV (2%) under the median of 2 laboratories' measurements. On Al₂O₃ on cation-terminated In₀.₅Ga₀.₅As(001): The disorder of so small a cell leaves a built-in field of about 0.5 V/nm in the film, in HSE06, which shifts its levels with depth."], "members": [{"member": "2 F", "note": "At mid-gap HSE06 has the charge +1 when bare, and +1 with the passivant. Bare: In HSE06 these atoms have left their sites in the clean stack, by up to 1.9 Å: in charge +1, 0, −1, −2 and −3, In99. The energies and levels of such a charge include that rearrangement. With the passivant: In charge 0 the atoms ended in different forms in HSE06 and r²SCAN, so part of their difference is one of structure.", "HSE06": -7.54, "HISS": -8.13, "r²SCAN": -7.92}, {"member": "2 H", "note": "At mid-gap HSE06 has the charge +1 when bare, and +1 with the passivant. In HSE06's charge +5 the passivant has left the vacancy's neighbours, and bonds only to O111 and O137. That charge's energies and levels are those of the open vacancy with the passivant beside it. In HSE06's charge +4 the passivant has left the vacancy's neighbours, and bonds only to O111 and O105. That charge's energies and levels are those of the open vacancy with the passivant beside it. In HSE06's charge +3 the passivant has left the vacancy's neighbours, and bonds only to O111 and O105. That charge's energies and levels are those of the open vacancy with the passivant beside it. In HSE06's charge +2 the passivant has left the vacancy's neighbours, and bonds only to O111 and O105. That charge's energies and levels are those of the open vacancy with the passivant beside it. Bare: In HSE06 these atoms have left their sites in the clean stack, by up to 1.9 Å: in charge +1, 0, −1, −2 and −3, In99. The energies and levels of such a charge include that rearrangement. With the passivant: In HSE06 these atoms have left their sites in the clean stack, by up to 1.8 Å: in charge +5, +4, +3, +2, +1, 0 and −1, In99. The energies and levels of such a charge include that rearrangement. With the passivant: In charge +5 the atoms ended in different forms in HSE06 and r²SCAN, so part of their difference is one of structure.", "HSE06": 0.03, "HISS": 0.01, "r²SCAN": 0.06}, {"member": "Cl", "note": "At mid-gap HSE06 has the charge +1 when bare, and +2 with the passivant. Bare: In HSE06 these atoms have left their sites in the clean stack, by up to 1.9 Å: in charge +1, 0, −1, −2 and −3, In99. The energies and levels of such a charge include that rearrangement.", "HISS": -2.24, "r²SCAN": -2.24}, {"member": "F", "note": "At mid-gap HSE06 has the charge +1 when bare, and 0 with the passivant. Bare: In HSE06 these atoms have left their sites in the clean stack, by up to 1.9 Å: in charge +1, 0, −1, −2 and −3, In99. The energies and levels of such a charge include that rearrangement.", "HSE06": -3.56, "HISS": -3.75, "r²SCAN": -3.79}, {"member": "H", "note": "At mid-gap HSE06 has the charge +1 when bare, and +2 with the passivant. In HSE06's charge +4 the passivant has left the vacancy's neighbours, and bonds only to O111. That charge's energies and levels are those of the open vacancy with the passivant beside it. In HSE06's charge +2 the passivant has left the vacancy's neighbours, and bonds only to O105. That charge's energies and levels are those of the open vacancy with the passivant beside it. In HSE06's charge +1 the passivant has left the vacancy's neighbours, and bonds only to O105. That charge's energies and levels are those of the open vacancy with the passivant beside it. In HSE06's charge −1 the passivant has left the vacancy's neighbours, and bonds only to O105. The stack's own In99 lies within 1.2 Å of the vacant site, so that charge's energies and levels aren't those of an open vacancy. In HSE06's charge −2 the passivant has left the vacancy's neighbours, and bonds only to O105. The stack's own In99 lies within 1.2 Å of the vacant site, so that charge's energies and levels aren't those of an open vacancy. Bare: In HSE06 these atoms have left their sites in the clean stack, by up to 1.9 Å: in charge +1, 0, −1, −2 and −3, In99. The energies and levels of such a charge include that rearrangement. With the passivant: In HSE06 these atoms have left their sites in the clean stack, by up to 2.6 Å: in charge +4, +2, +1, 0, −1 and −2, In99. The energies and levels of such a charge include that rearrangement.", "HSE06": 0.05, "HISS": 0.05, "r²SCAN": 0.02}, {"member": "N", "note": "At mid-gap HSE06 has the charge +1 when bare, and 0 with the passivant. Bare: In HSE06 these atoms have left their sites in the clean stack, by up to 1.9 Å: in charge +1, 0, −1, −2 and −3, In99. The energies and levels of such a charge include that rearrangement.", "HSE06": -0.09}, {"member": "NH", "note": "At mid-gap HSE06 has the charge +1 when bare, and +1 with the passivant. Bare: In HSE06 these atoms have left their sites in the clean stack, by up to 1.9 Å: in charge +1, 0, −1, −2 and −3, In99. The energies and levels of such a charge include that rearrangement.", "HSE06": -1.3, "HISS": -1.48, "r²SCAN": -1.46}, {"member": "O", "note": "At mid-gap HSE06 has the charge +1 when bare, and +1 with the passivant. Bare: In HSE06 these atoms have left their sites in the clean stack, by up to 1.9 Å: in charge +1, 0, −1, −2 and −3, In99. The energies and levels of such a charge include that rearrangement. With the passivant: In HSE06 these atoms have left their sites in the clean stack, by up to 1.8 Å: in charge +1 and −1, In99. The energies and levels of such a charge include that rearrangement.", "HSE06": -3.02, "HISS": -3.22, "r²SCAN": -3.25}, {"member": "S", "note": "At mid-gap HSE06 has the charge +1 when bare, and +1 with the passivant. Bare: In HSE06 these atoms have left their sites in the clean stack, by up to 1.9 Å: in charge +1, 0, −1, −2 and −3, In99. The energies and levels of such a charge include that rearrangement.", "HSE06": -2.31, "HISS": -2.65, "r²SCAN": -2.36}]}, {"quantity": "the level +1/0 with the passivant, in eV over the valence edge of In₀.₅Ga₀.₅As", "methods_and_checks": ["Plane-wave PAW DFT, with waves that fade out about a cutoff of 510 eV and end at 561, the one k-point (¼, ¼, ¼) and 0.01 eV of Gaussian smearing. The meta-GGA r²SCAN and the screened hybrid HSE06 each relaxed all the atoms, at a fixed lattice. The learned potential PET-MAD proposed the forms. Each defect is in its lowest held charge, and a group such as OH is whole unless a note says otherwise. A layer's band edges are calculated apart, in the same functional on a k-mesh, and lined up by the potential at its inner atoms. They are the bulk material's, and lack a thin layer's confinement, though a monolayer's are those of the lone sheet. A crystal's have r²SCAN's shift from spin–orbit coupling, which nothing else has, and a glass's lie in the tails of its bands. Against 10 measured activation energies of H₂'s reaction with dangling bonds and of the H's loss, with zero-point terms, HSE06 was 0.35 eV off on average (16% of their size). That missed our marks, but beat predicting no change between like cases. The others' mean misses were: HISS 0.36 eV (17%), r²SCAN 0.39 eV (18%). At the Si and Ge of a channel, its barriers counted from H₂ in the gas were on average 0.33 eV too low (21%), and its energies to free an H atom 0.48 eV too high (18%). Some of the measured barriers count from H₂ dissolved in the oxide, which could move that first error by 0.1 eV (6%) either way. Those are all in Si, SiGe, SiC or SiO₂, and no other material's, passivant's or step's energy was checked. r²SCAN's anharmonic X–H stretches were on average 2.6% from 12 measured ones, some of them on free surfaces. That failed our check, as it did no better between like cases than predicting no change. Against 10 measured levels of dangling bonds at Si and SiC under SiO₂, HSE06 was 0.58 eV off on average (28% of the gap). That failed our check, as it did no better between like cases than predicting no change. On Si its +1/0 levels were on average 0.31 eV too low (28%), and its 0/−1 levels 0.13 eV too high (12%). On SiC those of a C adatom over a second-layer C, which may not be the measured centre, were 2.01 eV too high (62%). Against 46 measured levels of main-group defects in bulk crystals, placed in the middle of such stacks' channels, HSE06 gave a value for 43, and was 0.13 eV off on average (7% of the gap). That missed our marks, but beat predicting no change between like cases. Against 24 measured levels of transition metals placed likewise, HSE06 was 0.18 eV off on average (13% of the gap). That passed our check. Against 9 measured levels in insulators, which are less surely assigned, HSE06 gave a value for 7, and was 0.54 eV off on average (8% of the insulator's calculated gap), mostly too low. That missed our marks, but beat predicting no change between like cases. Against 36 measured valence offsets at insulators, HSE06 was 0.73 eV off on average (36% of their size), mostly too low. That missed our marks, but beat predicting no change between like cases. HSE06's isotropic hyperfine couplings were a median of 22% from 9 measured ones. That missed our marks, but beat predicting no change between like cases. For Al₂O₃ on cation-terminated In₀.₅Ga₀.₅As(001), the HSE06 barrier for holes from In₀.₅Ga₀.₅As into amorphous Al₂O₃, as a mean over its interfaces, is 0.50 eV (19%) under one laboratory's measurement. For Al₂O₃ on cation-terminated In₀.₅Ga₀.₅As(001), the HSE06 barrier for electrons from the valence edge of In₀.₅Ga₀.₅As into amorphous Al₂O₃, as a mean over its interfaces, is 0.08 eV (2%) under the median of 2 laboratories' measurements. On Al₂O₃ on cation-terminated In₀.₅Ga₀.₅As(001): The disorder of so small a cell leaves a built-in field of about 0.5 V/nm in the film, in HSE06, which shifts its levels with depth."], "members": [{"member": "2 F", "note": "In HSE06 these two charges are never the lowest together. Bare: In HSE06 these atoms have left their sites in the clean stack, by up to 1.9 Å: in charge +1, 0, −1, −2 and −3, In99. The energies and levels of such a charge include that rearrangement. With the passivant: In charge 0 the atoms ended in different forms in HSE06 and r²SCAN, so part of their difference is one of structure.", "HSE06": 1.24, "HISS": 1.45, "TASK": 1.21, "r²SCAN": 0.89}, {"member": "2 H", "note": "In HSE06 these two charges are never the lowest together. In HSE06's charge +5 the passivant has left the vacancy's neighbours, and bonds only to O111 and O137. That charge's energies and levels are those of the open vacancy with the passivant beside it. In HSE06's charge +4 the passivant has left the vacancy's neighbours, and bonds only to O111 and O105. That charge's energies and levels are those of the open vacancy with the passivant beside it. In HSE06's charge +3 the passivant has left the vacancy's neighbours, and bonds only to O111 and O105. That charge's energies and levels are those of the open vacancy with the passivant beside it. In HSE06's charge +2 the passivant has left the vacancy's neighbours, and bonds only to O111 and O105. That charge's energies and levels are those of the open vacancy with the passivant beside it. Bare: In HSE06 these atoms have left their sites in the clean stack, by up to 1.9 Å: in charge +1, 0, −1, −2 and −3, In99. The energies and levels of such a charge include that rearrangement. With the passivant: In HSE06 these atoms have left their sites in the clean stack, by up to 1.8 Å: in charge +5, +4, +3, +2, +1, 0 and −1, In99. The energies and levels of such a charge include that rearrangement. With the passivant: In charge +5 the atoms ended in different forms in HSE06 and r²SCAN, so part of their difference is one of structure.", "HSE06": 0.86, "HISS": 0.89, "TASK": 0.57, "r²SCAN": 0.52}, {"member": "Cl", "note": "In HSE06 these two charges are never the lowest together. Bare: In HSE06 these atoms have left their sites in the clean stack, by up to 1.9 Å: in charge +1, 0, −1, −2 and −3, In99. The energies and levels of such a charge include that rearrangement.", "HSE06": 0.34, "HISS": 0.57, "TASK": 0.07, "r²SCAN": 0.09}, {"member": "F", "note": "In HSE06 these two charges are never the lowest together. Bare: In HSE06 these atoms have left their sites in the clean stack, by up to 1.9 Å: in charge +1, 0, −1, −2 and −3, In99. The energies and levels of such a charge include that rearrangement.", "HSE06": -0.02, "HISS": 0.23, "TASK": -0.28}, {"member": "H", "note": "In HSE06 these two charges are never the lowest together. In HSE06's charge +4 the passivant has left the vacancy's neighbours, and bonds only to O111. That charge's energies and levels are those of the open vacancy with the passivant beside it. In HSE06's charge +2 the passivant has left the vacancy's neighbours, and bonds only to O105. That charge's energies and levels are those of the open vacancy with the passivant beside it. In HSE06's charge +1 the passivant has left the vacancy's neighbours, and bonds only to O105. That charge's energies and levels are those of the open vacancy with the passivant beside it. In HSE06's charge −1 the passivant has left the vacancy's neighbours, and bonds only to O105. The stack's own In99 lies within 1.2 Å of the vacant site, so that charge's energies and levels aren't those of an open vacancy. In HSE06's charge −2 the passivant has left the vacancy's neighbours, and bonds only to O105. The stack's own In99 lies within 1.2 Å of the vacant site, so that charge's energies and levels aren't those of an open vacancy. Bare: In HSE06 these atoms have left their sites in the clean stack, by up to 1.9 Å: in charge +1, 0, −1, −2 and −3, In99. The energies and levels of such a charge include that rearrangement. With the passivant: In HSE06 these atoms have left their sites in the clean stack, by up to 2.6 Å: in charge +4, +2, +1, 0, −1 and −2, In99. The energies and levels of such a charge include that rearrangement.", "HSE06": 0.01, "HISS": 0.07, "TASK": -0.46, "r²SCAN": -0.27}, {"member": "NH", "note": "In HSE06 these two charges are never the lowest together. Bare: In HSE06 these atoms have left their sites in the clean stack, by up to 1.9 Å: in charge +1, 0, −1, −2 and −3, In99. The energies and levels of such a charge include that rearrangement.", "HSE06": 1.28, "HISS": 1.53, "TASK": 1.2, "r²SCAN": 1.03}, {"member": "O", "note": "In HSE06 these two charges are never the lowest together. Bare: In HSE06 these atoms have left their sites in the clean stack, by up to 1.9 Å: in charge +1, 0, −1, −2 and −3, In99. The energies and levels of such a charge include that rearrangement. With the passivant: In HSE06 these atoms have left their sites in the clean stack, by up to 1.8 Å: in charge +1 and −1, In99. The energies and levels of such a charge include that rearrangement.", "HSE06": 1.04, "HISS": 1.29, "TASK": 0.99, "r²SCAN": 0.81}, {"member": "S", "note": "In HSE06 these two charges are never the lowest together. Bare: In HSE06 these atoms have left their sites in the clean stack, by up to 1.9 Å: in charge +1, 0, −1, −2 and −3, In99. The energies and levels of such a charge include that rearrangement.", "HSE06": 1.41, "HISS": 1.7, "TASK": 1.25, "r²SCAN": 1.15}]}, {"quantity": "the level +1/−1 with the passivant, in eV over the valence edge of In₀.₅Ga₀.₅As", "methods_and_checks": ["Plane-wave PAW DFT, with waves that fade out about a cutoff of 510 eV and end at 561, the one k-point (¼, ¼, ¼) and 0.01 eV of Gaussian smearing. The meta-GGA r²SCAN and the screened hybrid HSE06 each relaxed all the atoms, at a fixed lattice. The learned potential PET-MAD proposed the forms. Each defect is in its lowest held charge, and a group such as OH is whole unless a note says otherwise. A layer's band edges are calculated apart, in the same functional on a k-mesh, and lined up by the potential at its inner atoms. They are the bulk material's, and lack a thin layer's confinement, though a monolayer's are those of the lone sheet. A crystal's have r²SCAN's shift from spin–orbit coupling, which nothing else has, and a glass's lie in the tails of its bands. Against 10 measured activation energies of H₂'s reaction with dangling bonds and of the H's loss, with zero-point terms, HSE06 was 0.35 eV off on average (16% of their size). That missed our marks, but beat predicting no change between like cases. The others' mean misses were: HISS 0.36 eV (17%), r²SCAN 0.39 eV (18%). At the Si and Ge of a channel, its barriers counted from H₂ in the gas were on average 0.33 eV too low (21%), and its energies to free an H atom 0.48 eV too high (18%). Some of the measured barriers count from H₂ dissolved in the oxide, which could move that first error by 0.1 eV (6%) either way. Those are all in Si, SiGe, SiC or SiO₂, and no other material's, passivant's or step's energy was checked. r²SCAN's anharmonic X–H stretches were on average 2.6% from 12 measured ones, some of them on free surfaces. That failed our check, as it did no better between like cases than predicting no change. Against 10 measured levels of dangling bonds at Si and SiC under SiO₂, HSE06 was 0.58 eV off on average (28% of the gap). That failed our check, as it did no better between like cases than predicting no change. On Si its +1/0 levels were on average 0.31 eV too low (28%), and its 0/−1 levels 0.13 eV too high (12%). On SiC those of a C adatom over a second-layer C, which may not be the measured centre, were 2.01 eV too high (62%). Against 46 measured levels of main-group defects in bulk crystals, placed in the middle of such stacks' channels, HSE06 gave a value for 43, and was 0.13 eV off on average (7% of the gap). That missed our marks, but beat predicting no change between like cases. Against 24 measured levels of transition metals placed likewise, HSE06 was 0.18 eV off on average (13% of the gap). That passed our check. Against 9 measured levels in insulators, which are less surely assigned, HSE06 gave a value for 7, and was 0.54 eV off on average (8% of the insulator's calculated gap), mostly too low. That missed our marks, but beat predicting no change between like cases. Against 36 measured valence offsets at insulators, HSE06 was 0.73 eV off on average (36% of their size), mostly too low. That missed our marks, but beat predicting no change between like cases. HSE06's isotropic hyperfine couplings were a median of 22% from 9 measured ones. That missed our marks, but beat predicting no change between like cases. For Al₂O₃ on cation-terminated In₀.₅Ga₀.₅As(001), the HSE06 barrier for holes from In₀.₅Ga₀.₅As into amorphous Al₂O₃, as a mean over its interfaces, is 0.50 eV (19%) under one laboratory's measurement. For Al₂O₃ on cation-terminated In₀.₅Ga₀.₅As(001), the HSE06 barrier for electrons from the valence edge of In₀.₅Ga₀.₅As into amorphous Al₂O₃, as a mean over its interfaces, is 0.08 eV (2%) under the median of 2 laboratories' measurements. On Al₂O₃ on cation-terminated In₀.₅Ga₀.₅As(001): The disorder of so small a cell leaves a built-in field of about 0.5 V/nm in the film, in HSE06, which shifts its levels with depth."], "members": [{"member": "2 F", "note": "Bare: In HSE06 these atoms have left their sites in the clean stack, by up to 1.9 Å: in charge +1, 0, −1, −2 and −3, In99. The energies and levels of such a charge include that rearrangement. With the passivant: In charge 0 the atoms ended in different forms in HSE06 and r²SCAN, so part of their difference is one of structure.", "HSE06": 0.8, "HISS": 1.06, "TASK": 0.68, "r²SCAN": 0.53}, {"member": "2 H", "note": "In HSE06's charge +5 the passivant has left the vacancy's neighbours, and bonds only to O111 and O137. That charge's energies and levels are those of the open vacancy with the passivant beside it. In HSE06's charge +4 the passivant has left the vacancy's neighbours, and bonds only to O111 and O105. That charge's energies and levels are those of the open vacancy with the passivant beside it. In HSE06's charge +3 the passivant has left the vacancy's neighbours, and bonds only to O111 and O105. That charge's energies and levels are those of the open vacancy with the passivant beside it. In HSE06's charge +2 the passivant has left the vacancy's neighbours, and bonds only to O111 and O105. That charge's energies and levels are those of the open vacancy with the passivant beside it. Bare: In HSE06 these atoms have left their sites in the clean stack, by up to 1.9 Å: in charge +1, 0, −1, −2 and −3, In99. The energies and levels of such a charge include that rearrangement. With the passivant: In HSE06 these atoms have left their sites in the clean stack, by up to 1.8 Å: in charge +5, +4, +3, +2, +1, 0 and −1, In99. The energies and levels of such a charge include that rearrangement. With the passivant: In charge +5 the atoms ended in different forms in HSE06 and r²SCAN, so part of their difference is one of structure.", "HSE06": 0.69, "HISS": 0.81, "TASK": 0.49}, {"member": "NH", "note": "Bare: In HSE06 these atoms have left their sites in the clean stack, by up to 1.9 Å: in charge +1, 0, −1, −2 and −3, In99. The energies and levels of such a charge include that rearrangement.", "HSE06": 1.04, "HISS": 1.3, "TASK": 0.89, "r²SCAN": 0.77}, {"member": "O", "note": "Bare: In HSE06 these atoms have left their sites in the clean stack, by up to 1.9 Å: in charge +1, 0, −1, −2 and −3, In99. The energies and levels of such a charge include that rearrangement. With the passivant: In HSE06 these atoms have left their sites in the clean stack, by up to 1.8 Å: in charge +1 and −1, In99. The energies and levels of such a charge include that rearrangement.", "HSE06": 0.86, "HISS": 1.06, "TASK": 0.81, "r²SCAN": 0.59}, {"member": "S", "note": "Bare: In HSE06 these atoms have left their sites in the clean stack, by up to 1.9 Å: in charge +1, 0, −1, −2 and −3, In99. The energies and levels of such a charge include that rearrangement.", "HSE06": 1.3, "HISS": 1.61, "TASK": 1.19, "r²SCAN": 1.07}]}, {"quantity": "the level 0/−1 with the passivant, in eV over the valence edge of In₀.₅Ga₀.₅As", "methods_and_checks": ["Plane-wave PAW DFT, with waves that fade out about a cutoff of 510 eV and end at 561, the one k-point (¼, ¼, ¼) and 0.01 eV of Gaussian smearing. The meta-GGA r²SCAN and the screened hybrid HSE06 each relaxed all the atoms, at a fixed lattice. The learned potential PET-MAD proposed the forms. Each defect is in its lowest held charge, and a group such as OH is whole unless a note says otherwise. A layer's band edges are calculated apart, in the same functional on a k-mesh, and lined up by the potential at its inner atoms. They are the bulk material's, and lack a thin layer's confinement, though a monolayer's are those of the lone sheet. A crystal's have r²SCAN's shift from spin–orbit coupling, which nothing else has, and a glass's lie in the tails of its bands. Against 10 measured activation energies of H₂'s reaction with dangling bonds and of the H's loss, with zero-point terms, HSE06 was 0.35 eV off on average (16% of their size). That missed our marks, but beat predicting no change between like cases. The others' mean misses were: HISS 0.36 eV (17%), r²SCAN 0.39 eV (18%). At the Si and Ge of a channel, its barriers counted from H₂ in the gas were on average 0.33 eV too low (21%), and its energies to free an H atom 0.48 eV too high (18%). Some of the measured barriers count from H₂ dissolved in the oxide, which could move that first error by 0.1 eV (6%) either way. Those are all in Si, SiGe, SiC or SiO₂, and no other material's, passivant's or step's energy was checked. r²SCAN's anharmonic X–H stretches were on average 2.6% from 12 measured ones, some of them on free surfaces. That failed our check, as it did no better between like cases than predicting no change. Against 10 measured levels of dangling bonds at Si and SiC under SiO₂, HSE06 was 0.58 eV off on average (28% of the gap). That failed our check, as it did no better between like cases than predicting no change. On Si its +1/0 levels were on average 0.31 eV too low (28%), and its 0/−1 levels 0.13 eV too high (12%). On SiC those of a C adatom over a second-layer C, which may not be the measured centre, were 2.01 eV too high (62%). Against 46 measured levels of main-group defects in bulk crystals, placed in the middle of such stacks' channels, HSE06 gave a value for 43, and was 0.13 eV off on average (7% of the gap). That missed our marks, but beat predicting no change between like cases. Against 24 measured levels of transition metals placed likewise, HSE06 was 0.18 eV off on average (13% of the gap). That passed our check. Against 9 measured levels in insulators, which are less surely assigned, HSE06 gave a value for 7, and was 0.54 eV off on average (8% of the insulator's calculated gap), mostly too low. That missed our marks, but beat predicting no change between like cases. Against 36 measured valence offsets at insulators, HSE06 was 0.73 eV off on average (36% of their size), mostly too low. That missed our marks, but beat predicting no change between like cases. HSE06's isotropic hyperfine couplings were a median of 22% from 9 measured ones. That missed our marks, but beat predicting no change between like cases. For Al₂O₃ on cation-terminated In₀.₅Ga₀.₅As(001), the HSE06 barrier for holes from In₀.₅Ga₀.₅As into amorphous Al₂O₃, as a mean over its interfaces, is 0.50 eV (19%) under one laboratory's measurement. For Al₂O₃ on cation-terminated In₀.₅Ga₀.₅As(001), the HSE06 barrier for electrons from the valence edge of In₀.₅Ga₀.₅As into amorphous Al₂O₃, as a mean over its interfaces, is 0.08 eV (2%) under the median of 2 laboratories' measurements. On Al₂O₃ on cation-terminated In₀.₅Ga₀.₅As(001): The disorder of so small a cell leaves a built-in field of about 0.5 V/nm in the film, in HSE06, which shifts its levels with depth."], "members": [{"member": "2 F", "note": "In HSE06 these two charges are never the lowest together. Bare: In HSE06 these atoms have left their sites in the clean stack, by up to 1.9 Å: in charge +1, 0, −1, −2 and −3, In99. The energies and levels of such a charge include that rearrangement. With the passivant: In charge 0 the atoms ended in different forms in HSE06 and r²SCAN, so part of their difference is one of structure.", "HISS": 0.67, "TASK": 0.14, "r²SCAN": 0.16}, {"member": "2 H", "note": "In HSE06 these two charges are never the lowest together. In HSE06's charge +5 the passivant has left the vacancy's neighbours, and bonds only to O111 and O137. That charge's energies and levels are those of the open vacancy with the passivant beside it. In HSE06's charge +4 the passivant has left the vacancy's neighbours, and bonds only to O111 and O105. That charge's energies and levels are those of the open vacancy with the passivant beside it. In HSE06's charge +3 the passivant has left the vacancy's neighbours, and bonds only to O111 and O105. That charge's energies and levels are those of the open vacancy with the passivant beside it. In HSE06's charge +2 the passivant has left the vacancy's neighbours, and bonds only to O111 and O105. That charge's energies and levels are those of the open vacancy with the passivant beside it. Bare: In HSE06 these atoms have left their sites in the clean stack, by up to 1.9 Å: in charge +1, 0, −1, −2 and −3, In99. The energies and levels of such a charge include that rearrangement. With the passivant: In HSE06 these atoms have left their sites in the clean stack, by up to 1.8 Å: in charge +5, +4, +3, +2, +1, 0 and −1, In99. The energies and levels of such a charge include that rearrangement. With the passivant: In charge +5 the atoms ended in different forms in HSE06 and r²SCAN, so part of their difference is one of structure.", "HSE06": 0.53, "HISS": 0.73, "TASK": 0.41, "r²SCAN": 0.26}, {"member": "F", "note": "In HSE06 these two charges are never the lowest together. Bare: In HSE06 these atoms have left their sites in the clean stack, by up to 1.9 Å: in charge +1, 0, −1, −2 and −3, In99. The energies and levels of such a charge include that rearrangement.", "HISS": 1.68, "TASK": 1.33, "r²SCAN": 1.05}, {"member": "H", "note": "In HSE06 these two charges are never the lowest together. In HSE06's charge +4 the passivant has left the vacancy's neighbours, and bonds only to O111. That charge's energies and levels are those of the open vacancy with the passivant beside it. In HSE06's charge +2 the passivant has left the vacancy's neighbours, and bonds only to O105. That charge's energies and levels are those of the open vacancy with the passivant beside it. In HSE06's charge +1 the passivant has left the vacancy's neighbours, and bonds only to O105. That charge's energies and levels are those of the open vacancy with the passivant beside it. In HSE06's charge −1 the passivant has left the vacancy's neighbours, and bonds only to O105. The stack's own In99 lies within 1.2 Å of the vacant site, so that charge's energies and levels aren't those of an open vacancy. In HSE06's charge −2 the passivant has left the vacancy's neighbours, and bonds only to O105. The stack's own In99 lies within 1.2 Å of the vacant site, so that charge's energies and levels aren't those of an open vacancy. Bare: In HSE06 these atoms have left their sites in the clean stack, by up to 1.9 Å: in charge +1, 0, −1, −2 and −3, In99. The energies and levels of such a charge include that rearrangement. With the passivant: In HSE06 these atoms have left their sites in the clean stack, by up to 2.6 Å: in charge +4, +2, +1, 0, −1 and −2, In99. The energies and levels of such a charge include that rearrangement."}, {"member": "NH", "note": "In HSE06 these two charges are never the lowest together. Bare: In HSE06 these atoms have left their sites in the clean stack, by up to 1.9 Å: in charge +1, 0, −1, −2 and −3, In99. The energies and levels of such a charge include that rearrangement.", "HSE06": 0.8, "HISS": 1.06, "TASK": 0.57, "r²SCAN": 0.5}, {"member": "O", "note": "In HSE06 these two charges are never the lowest together. Bare: In HSE06 these atoms have left their sites in the clean stack, by up to 1.9 Å: in charge +1, 0, −1, −2 and −3, In99. The energies and levels of such a charge include that rearrangement. With the passivant: In HSE06 these atoms have left their sites in the clean stack, by up to 1.8 Å: in charge +1 and −1, In99. The energies and levels of such a charge include that rearrangement.", "HSE06": 0.68, "TASK": 0.62, "r²SCAN": 0.38}, {"member": "S", "note": "In HSE06 these two charges are never the lowest together. Bare: In HSE06 these atoms have left their sites in the clean stack, by up to 1.9 Å: in charge +1, 0, −1, −2 and −3, In99. The energies and levels of such a charge include that rearrangement.", "HSE06": 1.19, "HISS": 1.51, "TASK": 1.13, "r²SCAN": 1.0}]}, {"quantity": "the level +2/+1 with the passivant, in eV over the valence edge of In₀.₅Ga₀.₅As", "methods_and_checks": ["Plane-wave PAW DFT, with waves that fade out about a cutoff of 510 eV and end at 561, the one k-point (¼, ¼, ¼) and 0.01 eV of Gaussian smearing. The meta-GGA r²SCAN and the screened hybrid HSE06 each relaxed all the atoms, at a fixed lattice. The learned potential PET-MAD proposed the forms. Each defect is in its lowest held charge, and a group such as OH is whole unless a note says otherwise. A layer's band edges are calculated apart, in the same functional on a k-mesh, and lined up by the potential at its inner atoms. They are the bulk material's, and lack a thin layer's confinement, though a monolayer's are those of the lone sheet. A crystal's have r²SCAN's shift from spin–orbit coupling, which nothing else has, and a glass's lie in the tails of its bands. Against 10 measured activation energies of H₂'s reaction with dangling bonds and of the H's loss, with zero-point terms, HSE06 was 0.35 eV off on average (16% of their size). That missed our marks, but beat predicting no change between like cases. The others' mean misses were: HISS 0.36 eV (17%), r²SCAN 0.39 eV (18%). At the Si and Ge of a channel, its barriers counted from H₂ in the gas were on average 0.33 eV too low (21%), and its energies to free an H atom 0.48 eV too high (18%). Some of the measured barriers count from H₂ dissolved in the oxide, which could move that first error by 0.1 eV (6%) either way. Those are all in Si, SiGe, SiC or SiO₂, and no other material's, passivant's or step's energy was checked. r²SCAN's anharmonic X–H stretches were on average 2.6% from 12 measured ones, some of them on free surfaces. That failed our check, as it did no better between like cases than predicting no change. Against 10 measured levels of dangling bonds at Si and SiC under SiO₂, HSE06 was 0.58 eV off on average (28% of the gap). That failed our check, as it did no better between like cases than predicting no change. On Si its +1/0 levels were on average 0.31 eV too low (28%), and its 0/−1 levels 0.13 eV too high (12%). On SiC those of a C adatom over a second-layer C, which may not be the measured centre, were 2.01 eV too high (62%). Against 46 measured levels of main-group defects in bulk crystals, placed in the middle of such stacks' channels, HSE06 gave a value for 43, and was 0.13 eV off on average (7% of the gap). That missed our marks, but beat predicting no change between like cases. Against 24 measured levels of transition metals placed likewise, HSE06 was 0.18 eV off on average (13% of the gap). That passed our check. Against 9 measured levels in insulators, which are less surely assigned, HSE06 gave a value for 7, and was 0.54 eV off on average (8% of the insulator's calculated gap), mostly too low. That missed our marks, but beat predicting no change between like cases. Against 36 measured valence offsets at insulators, HSE06 was 0.73 eV off on average (36% of their size), mostly too low. That missed our marks, but beat predicting no change between like cases. HSE06's isotropic hyperfine couplings were a median of 22% from 9 measured ones. That missed our marks, but beat predicting no change between like cases. For Al₂O₃ on cation-terminated In₀.₅Ga₀.₅As(001), the HSE06 barrier for holes from In₀.₅Ga₀.₅As into amorphous Al₂O₃, as a mean over its interfaces, is 0.50 eV (19%) under one laboratory's measurement. For Al₂O₃ on cation-terminated In₀.₅Ga₀.₅As(001), the HSE06 barrier for electrons from the valence edge of In₀.₅Ga₀.₅As into amorphous Al₂O₃, as a mean over its interfaces, is 0.08 eV (2%) under the median of 2 laboratories' measurements. On Al₂O₃ on cation-terminated In₀.₅Ga₀.₅As(001): The disorder of so small a cell leaves a built-in field of about 0.5 V/nm in the film, in HSE06, which shifts its levels with depth."], "members": [{"member": "2 H", "note": "In HSE06 these two charges are never the lowest together. In HSE06's charge +5 the passivant has left the vacancy's neighbours, and bonds only to O111 and O137. That charge's energies and levels are those of the open vacancy with the passivant beside it. In HSE06's charge +4 the passivant has left the vacancy's neighbours, and bonds only to O111 and O105. That charge's energies and levels are those of the open vacancy with the passivant beside it. In HSE06's charge +3 the passivant has left the vacancy's neighbours, and bonds only to O111 and O105. That charge's energies and levels are those of the open vacancy with the passivant beside it. In HSE06's charge +2 the passivant has left the vacancy's neighbours, and bonds only to O111 and O105. That charge's energies and levels are those of the open vacancy with the passivant beside it. Bare: In HSE06 these atoms have left their sites in the clean stack, by up to 1.9 Å: in charge +1, 0, −1, −2 and −3, In99. The energies and levels of such a charge include that rearrangement. With the passivant: In HSE06 these atoms have left their sites in the clean stack, by up to 1.8 Å: in charge +5, +4, +3, +2, +1, 0 and −1, In99. The energies and levels of such a charge include that rearrangement. With the passivant: In charge +5 the atoms ended in different forms in HSE06 and r²SCAN, so part of their difference is one of structure.", "HSE06": -0.05, "HISS": 0.08, "TASK": -0.89}, {"member": "Cl", "note": "In HSE06 these two charges are never the lowest together. Bare: In HSE06 these atoms have left their sites in the clean stack, by up to 1.9 Å: in charge +1, 0, −1, −2 and −3, In99. The energies and levels of such a charge include that rearrangement.", "HSE06": 0.88, "HISS": 1.05, "TASK": 0.87, "r²SCAN": 0.67}, {"member": "F", "note": "In HSE06 these two charges are never the lowest together. Bare: In HSE06 these atoms have left their sites in the clean stack, by up to 1.9 Å: in charge +1, 0, −1, −2 and −3, In99. The energies and levels of such a charge include that rearrangement.", "TASK": 0.3}, {"member": "H", "note": "In HSE06 these two charges are never the lowest together. In HSE06's charge +4 the passivant has left the vacancy's neighbours, and bonds only to O111. That charge's energies and levels are those of the open vacancy with the passivant beside it. In HSE06's charge +2 the passivant has left the vacancy's neighbours, and bonds only to O105. That charge's energies and levels are those of the open vacancy with the passivant beside it. In HSE06's charge +1 the passivant has left the vacancy's neighbours, and bonds only to O105. That charge's energies and levels are those of the open vacancy with the passivant beside it. In HSE06's charge −1 the passivant has left the vacancy's neighbours, and bonds only to O105. The stack's own In99 lies within 1.2 Å of the vacant site, so that charge's energies and levels aren't those of an open vacancy. In HSE06's charge −2 the passivant has left the vacancy's neighbours, and bonds only to O105. The stack's own In99 lies within 1.2 Å of the vacant site, so that charge's energies and levels aren't those of an open vacancy. Bare: In HSE06 these atoms have left their sites in the clean stack, by up to 1.9 Å: in charge +1, 0, −1, −2 and −3, In99. The energies and levels of such a charge include that rearrangement. With the passivant: In HSE06 these atoms have left their sites in the clean stack, by up to 2.6 Å: in charge +4, +2, +1, 0, −1 and −2, In99. The energies and levels of such a charge include that rearrangement.", "HSE06": 0.58, "HISS": 0.79, "TASK": 0.31, "r²SCAN": 0.29}]}, {"quantity": "the level +2/0 with the passivant, in eV over the valence edge of In₀.₅Ga₀.₅As", "methods_and_checks": ["Plane-wave PAW DFT, with waves that fade out about a cutoff of 510 eV and end at 561, the one k-point (¼, ¼, ¼) and 0.01 eV of Gaussian smearing. The meta-GGA r²SCAN and the screened hybrid HSE06 each relaxed all the atoms, at a fixed lattice. The learned potential PET-MAD proposed the forms. Each defect is in its lowest held charge, and a group such as OH is whole unless a note says otherwise. A layer's band edges are calculated apart, in the same functional on a k-mesh, and lined up by the potential at its inner atoms. They are the bulk material's, and lack a thin layer's confinement, though a monolayer's are those of the lone sheet. A crystal's have r²SCAN's shift from spin–orbit coupling, which nothing else has, and a glass's lie in the tails of its bands. Against 10 measured activation energies of H₂'s reaction with dangling bonds and of the H's loss, with zero-point terms, HSE06 was 0.35 eV off on average (16% of their size). That missed our marks, but beat predicting no change between like cases. The others' mean misses were: HISS 0.36 eV (17%), r²SCAN 0.39 eV (18%). At the Si and Ge of a channel, its barriers counted from H₂ in the gas were on average 0.33 eV too low (21%), and its energies to free an H atom 0.48 eV too high (18%). Some of the measured barriers count from H₂ dissolved in the oxide, which could move that first error by 0.1 eV (6%) either way. Those are all in Si, SiGe, SiC or SiO₂, and no other material's, passivant's or step's energy was checked. r²SCAN's anharmonic X–H stretches were on average 2.6% from 12 measured ones, some of them on free surfaces. That failed our check, as it did no better between like cases than predicting no change. Against 10 measured levels of dangling bonds at Si and SiC under SiO₂, HSE06 was 0.58 eV off on average (28% of the gap). That failed our check, as it did no better between like cases than predicting no change. On Si its +1/0 levels were on average 0.31 eV too low (28%), and its 0/−1 levels 0.13 eV too high (12%). On SiC those of a C adatom over a second-layer C, which may not be the measured centre, were 2.01 eV too high (62%). Against 46 measured levels of main-group defects in bulk crystals, placed in the middle of such stacks' channels, HSE06 gave a value for 43, and was 0.13 eV off on average (7% of the gap). That missed our marks, but beat predicting no change between like cases. Against 24 measured levels of transition metals placed likewise, HSE06 was 0.18 eV off on average (13% of the gap). That passed our check. Against 9 measured levels in insulators, which are less surely assigned, HSE06 gave a value for 7, and was 0.54 eV off on average (8% of the insulator's calculated gap), mostly too low. That missed our marks, but beat predicting no change between like cases. Against 36 measured valence offsets at insulators, HSE06 was 0.73 eV off on average (36% of their size), mostly too low. That missed our marks, but beat predicting no change between like cases. HSE06's isotropic hyperfine couplings were a median of 22% from 9 measured ones. That missed our marks, but beat predicting no change between like cases. For Al₂O₃ on cation-terminated In₀.₅Ga₀.₅As(001), the HSE06 barrier for holes from In₀.₅Ga₀.₅As into amorphous Al₂O₃, as a mean over its interfaces, is 0.50 eV (19%) under one laboratory's measurement. For Al₂O₃ on cation-terminated In₀.₅Ga₀.₅As(001), the HSE06 barrier for electrons from the valence edge of In₀.₅Ga₀.₅As into amorphous Al₂O₃, as a mean over its interfaces, is 0.08 eV (2%) under the median of 2 laboratories' measurements. On Al₂O₃ on cation-terminated In₀.₅Ga₀.₅As(001): The disorder of so small a cell leaves a built-in field of about 0.5 V/nm in the film, in HSE06, which shifts its levels with depth."], "members": [{"member": "Cl", "note": "Bare: In HSE06 these atoms have left their sites in the clean stack, by up to 1.9 Å: in charge +1, 0, −1, −2 and −3, In99. The energies and levels of such a charge include that rearrangement.", "HSE06": 0.61, "HISS": 0.81, "TASK": 0.47, "r²SCAN": 0.38}, {"member": "F", "note": "Bare: In HSE06 these atoms have left their sites in the clean stack, by up to 1.9 Å: in charge +1, 0, −1, −2 and −3, In99. The energies and levels of such a charge include that rearrangement.", "HSE06": 0.19, "HISS": 0.35, "TASK": 0.01, "r²SCAN": -0.05}, {"member": "H", "note": "In HSE06's charge +4 the passivant has left the vacancy's neighbours, and bonds only to O111. That charge's energies and levels are those of the open vacancy with the passivant beside it. In HSE06's charge +2 the passivant has left the vacancy's neighbours, and bonds only to O105. That charge's energies and levels are those of the open vacancy with the passivant beside it. In HSE06's charge +1 the passivant has left the vacancy's neighbours, and bonds only to O105. That charge's energies and levels are those of the open vacancy with the passivant beside it. In HSE06's charge −1 the passivant has left the vacancy's neighbours, and bonds only to O105. The stack's own In99 lies within 1.2 Å of the vacant site, so that charge's energies and levels aren't those of an open vacancy. In HSE06's charge −2 the passivant has left the vacancy's neighbours, and bonds only to O105. The stack's own In99 lies within 1.2 Å of the vacant site, so that charge's energies and levels aren't those of an open vacancy. Bare: In HSE06 these atoms have left their sites in the clean stack, by up to 1.9 Å: in charge +1, 0, −1, −2 and −3, In99. The energies and levels of such a charge include that rearrangement. With the passivant: In HSE06 these atoms have left their sites in the clean stack, by up to 2.6 Å: in charge +4, +2, +1, 0, −1 and −2, In99. The energies and levels of such a charge include that rearrangement.", "HSE06": 0.29, "HISS": 0.43, "TASK": -0.08, "r²SCAN": 0.01}], "agreement": {"margin": 0.05, "HISS against HSE06": {"on_each_member's_sign": {"agree": 3, "disagree": 0}, "on_each_pair's_order": {"agree": 3, "disagree": 0}, "mean_difference": 0.167, "mean_absolute_difference_as_percent_of_the_mean_size": 45.9, "mean_absolute_difference_in_changes_between_members_as_percent_of_their_mean_size": 14.3}, "TASK against HSE06": {"on_each_member's_sign": {"agree": 1, "disagree": 1, "too_close_to_tell": 1}, "on_each_pair's_order": {"agree": 2, "disagree": 1}, "mean_difference": -0.23, "mean_absolute_difference_as_percent_of_the_mean_size": 63.3, "mean_absolute_difference_in_changes_between_members_as_percent_of_their_mean_size": 54.8}, "r²SCAN against HSE06": {"on_each_member's_sign": {"agree": 1, "disagree": 0, "too_close_to_tell": 2}, "on_each_pair's_order": {"agree": 3, "disagree": 0}, "mean_difference": -0.25, "mean_absolute_difference_as_percent_of_the_mean_size": 68.8, "mean_absolute_difference_in_changes_between_members_as_percent_of_their_mean_size": 11.9}}}, {"quantity": "the level 0/−2 with the passivant, in eV over the valence edge of In₀.₅Ga₀.₅As", "methods_and_checks": ["Plane-wave PAW DFT, with waves that fade out about a cutoff of 510 eV and end at 561, the one k-point (¼, ¼, ¼) and 0.01 eV of Gaussian smearing. The meta-GGA r²SCAN and the screened hybrid HSE06 each relaxed all the atoms, at a fixed lattice. The learned potential PET-MAD proposed the forms. Each defect is in its lowest held charge, and a group such as OH is whole unless a note says otherwise. A layer's band edges are calculated apart, in the same functional on a k-mesh, and lined up by the potential at its inner atoms. They are the bulk material's, and lack a thin layer's confinement, though a monolayer's are those of the lone sheet. A crystal's have r²SCAN's shift from spin–orbit coupling, which nothing else has, and a glass's lie in the tails of its bands. Against 10 measured activation energies of H₂'s reaction with dangling bonds and of the H's loss, with zero-point terms, HSE06 was 0.35 eV off on average (16% of their size). That missed our marks, but beat predicting no change between like cases. The others' mean misses were: HISS 0.36 eV (17%), r²SCAN 0.39 eV (18%). At the Si and Ge of a channel, its barriers counted from H₂ in the gas were on average 0.33 eV too low (21%), and its energies to free an H atom 0.48 eV too high (18%). Some of the measured barriers count from H₂ dissolved in the oxide, which could move that first error by 0.1 eV (6%) either way. Those are all in Si, SiGe, SiC or SiO₂, and no other material's, passivant's or step's energy was checked. r²SCAN's anharmonic X–H stretches were on average 2.6% from 12 measured ones, some of them on free surfaces. That failed our check, as it did no better between like cases than predicting no change. Against 10 measured levels of dangling bonds at Si and SiC under SiO₂, HSE06 was 0.58 eV off on average (28% of the gap). That failed our check, as it did no better between like cases than predicting no change. On Si its +1/0 levels were on average 0.31 eV too low (28%), and its 0/−1 levels 0.13 eV too high (12%). On SiC those of a C adatom over a second-layer C, which may not be the measured centre, were 2.01 eV too high (62%). Against 46 measured levels of main-group defects in bulk crystals, placed in the middle of such stacks' channels, HSE06 gave a value for 43, and was 0.13 eV off on average (7% of the gap). That missed our marks, but beat predicting no change between like cases. Against 24 measured levels of transition metals placed likewise, HSE06 was 0.18 eV off on average (13% of the gap). That passed our check. Against 9 measured levels in insulators, which are less surely assigned, HSE06 gave a value for 7, and was 0.54 eV off on average (8% of the insulator's calculated gap), mostly too low. That missed our marks, but beat predicting no change between like cases. Against 36 measured valence offsets at insulators, HSE06 was 0.73 eV off on average (36% of their size), mostly too low. That missed our marks, but beat predicting no change between like cases. HSE06's isotropic hyperfine couplings were a median of 22% from 9 measured ones. That missed our marks, but beat predicting no change between like cases. For Al₂O₃ on cation-terminated In₀.₅Ga₀.₅As(001), the HSE06 barrier for holes from In₀.₅Ga₀.₅As into amorphous Al₂O₃, as a mean over its interfaces, is 0.50 eV (19%) under one laboratory's measurement. For Al₂O₃ on cation-terminated In₀.₅Ga₀.₅As(001), the HSE06 barrier for electrons from the valence edge of In₀.₅Ga₀.₅As into amorphous Al₂O₃, as a mean over its interfaces, is 0.08 eV (2%) under the median of 2 laboratories' measurements. On Al₂O₃ on cation-terminated In₀.₅Ga₀.₅As(001): The disorder of so small a cell leaves a built-in field of about 0.5 V/nm in the film, in HSE06, which shifts its levels with depth."], "members": [{"member": "F", "note": "Bare: In HSE06 these atoms have left their sites in the clean stack, by up to 1.9 Å: in charge +1, 0, −1, −2 and −3, In99. The energies and levels of such a charge include that rearrangement.", "HSE06": 1.18, "HISS": 1.4, "TASK": 1.12, "r²SCAN": 0.86}, {"member": "H", "note": "In HSE06's charge +4 the passivant has left the vacancy's neighbours, and bonds only to O111. That charge's energies and levels are those of the open vacancy with the passivant beside it. In HSE06's charge +2 the passivant has left the vacancy's neighbours, and bonds only to O105. That charge's energies and levels are those of the open vacancy with the passivant beside it. In HSE06's charge +1 the passivant has left the vacancy's neighbours, and bonds only to O105. That charge's energies and levels are those of the open vacancy with the passivant beside it. In HSE06's charge −1 the passivant has left the vacancy's neighbours, and bonds only to O105. The stack's own In99 lies within 1.2 Å of the vacant site, so that charge's energies and levels aren't those of an open vacancy. In HSE06's charge −2 the passivant has left the vacancy's neighbours, and bonds only to O105. The stack's own In99 lies within 1.2 Å of the vacant site, so that charge's energies and levels aren't those of an open vacancy. Bare: In HSE06 these atoms have left their sites in the clean stack, by up to 1.9 Å: in charge +1, 0, −1, −2 and −3, In99. The energies and levels of such a charge include that rearrangement. With the passivant: In HSE06 these atoms have left their sites in the clean stack, by up to 2.6 Å: in charge +4, +2, +1, 0, −1 and −2, In99. The energies and levels of such a charge include that rearrangement."}]}, {"quantity": "the level −1/−2 with the passivant, in eV over the valence edge of In₀.₅Ga₀.₅As", "methods_and_checks": ["Plane-wave PAW DFT, with waves that fade out about a cutoff of 510 eV and end at 561, the one k-point (¼, ¼, ¼) and 0.01 eV of Gaussian smearing. The meta-GGA r²SCAN and the screened hybrid HSE06 each relaxed all the atoms, at a fixed lattice. The learned potential PET-MAD proposed the forms. Each defect is in its lowest held charge, and a group such as OH is whole unless a note says otherwise. A layer's band edges are calculated apart, in the same functional on a k-mesh, and lined up by the potential at its inner atoms. They are the bulk material's, and lack a thin layer's confinement, though a monolayer's are those of the lone sheet. A crystal's have r²SCAN's shift from spin–orbit coupling, which nothing else has, and a glass's lie in the tails of its bands. Against 10 measured activation energies of H₂'s reaction with dangling bonds and of the H's loss, with zero-point terms, HSE06 was 0.35 eV off on average (16% of their size). That missed our marks, but beat predicting no change between like cases. The others' mean misses were: HISS 0.36 eV (17%), r²SCAN 0.39 eV (18%). At the Si and Ge of a channel, its barriers counted from H₂ in the gas were on average 0.33 eV too low (21%), and its energies to free an H atom 0.48 eV too high (18%). Some of the measured barriers count from H₂ dissolved in the oxide, which could move that first error by 0.1 eV (6%) either way. Those are all in Si, SiGe, SiC or SiO₂, and no other material's, passivant's or step's energy was checked. r²SCAN's anharmonic X–H stretches were on average 2.6% from 12 measured ones, some of them on free surfaces. That failed our check, as it did no better between like cases than predicting no change. Against 10 measured levels of dangling bonds at Si and SiC under SiO₂, HSE06 was 0.58 eV off on average (28% of the gap). That failed our check, as it did no better between like cases than predicting no change. On Si its +1/0 levels were on average 0.31 eV too low (28%), and its 0/−1 levels 0.13 eV too high (12%). On SiC those of a C adatom over a second-layer C, which may not be the measured centre, were 2.01 eV too high (62%). Against 46 measured levels of main-group defects in bulk crystals, placed in the middle of such stacks' channels, HSE06 gave a value for 43, and was 0.13 eV off on average (7% of the gap). That missed our marks, but beat predicting no change between like cases. Against 24 measured levels of transition metals placed likewise, HSE06 was 0.18 eV off on average (13% of the gap). That passed our check. Against 9 measured levels in insulators, which are less surely assigned, HSE06 gave a value for 7, and was 0.54 eV off on average (8% of the insulator's calculated gap), mostly too low. That missed our marks, but beat predicting no change between like cases. Against 36 measured valence offsets at insulators, HSE06 was 0.73 eV off on average (36% of their size), mostly too low. That missed our marks, but beat predicting no change between like cases. HSE06's isotropic hyperfine couplings were a median of 22% from 9 measured ones. That missed our marks, but beat predicting no change between like cases. For Al₂O₃ on cation-terminated In₀.₅Ga₀.₅As(001), the HSE06 barrier for holes from In₀.₅Ga₀.₅As into amorphous Al₂O₃, as a mean over its interfaces, is 0.50 eV (19%) under one laboratory's measurement. For Al₂O₃ on cation-terminated In₀.₅Ga₀.₅As(001), the HSE06 barrier for electrons from the valence edge of In₀.₅Ga₀.₅As into amorphous Al₂O₃, as a mean over its interfaces, is 0.08 eV (2%) under the median of 2 laboratories' measurements. On Al₂O₃ on cation-terminated In₀.₅Ga₀.₅As(001): The disorder of so small a cell leaves a built-in field of about 0.5 V/nm in the film, in HSE06, which shifts its levels with depth."], "members": [{"member": "F", "note": "In HSE06 these two charges are never the lowest together. Bare: In HSE06 these atoms have left their sites in the clean stack, by up to 1.9 Å: in charge +1, 0, −1, −2 and −3, In99. The energies and levels of such a charge include that rearrangement.", "HSE06": 0.93, "HISS": 1.11, "TASK": 0.91, "r²SCAN": 0.67}, {"member": "H", "note": "In HSE06 these two charges are never the lowest together. In HSE06's charge +4 the passivant has left the vacancy's neighbours, and bonds only to O111. That charge's energies and levels are those of the open vacancy with the passivant beside it. In HSE06's charge +2 the passivant has left the vacancy's neighbours, and bonds only to O105. That charge's energies and levels are those of the open vacancy with the passivant beside it. In HSE06's charge +1 the passivant has left the vacancy's neighbours, and bonds only to O105. That charge's energies and levels are those of the open vacancy with the passivant beside it. In HSE06's charge −1 the passivant has left the vacancy's neighbours, and bonds only to O105. The stack's own In99 lies within 1.2 Å of the vacant site, so that charge's energies and levels aren't those of an open vacancy. In HSE06's charge −2 the passivant has left the vacancy's neighbours, and bonds only to O105. The stack's own In99 lies within 1.2 Å of the vacant site, so that charge's energies and levels aren't those of an open vacancy. Bare: In HSE06 these atoms have left their sites in the clean stack, by up to 1.9 Å: in charge +1, 0, −1, −2 and −3, In99. The energies and levels of such a charge include that rearrangement. With the passivant: In HSE06 these atoms have left their sites in the clean stack, by up to 2.6 Å: in charge +4, +2, +1, 0, −1 and −2, In99. The energies and levels of such a charge include that rearrangement.", "TASK": 0.6}]}]}